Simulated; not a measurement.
{"formula": "Rb2NbI4Cl2", "space_group": "C2/m", "property": "magnetic ground state among collinear orders", "method": {"name": "r²SCAN+rVV10", "program": "dft", "known_error": "On insulators without a U in our tests, it told rightly whether a magnet has a net moment or is an antiferromagnet in 124 of 135, missed measured ordered moments by 0.4 μB on average, and gave an order to 9 of 22 that really have none. Its competing phases and elements may have used any of our builds. Put on one zero, their energies agreed within 0.13 meV per atom in nine of ten, but about one magnetic run in fifty ended in another state."}, "notes": ["The moments are spins alone, and a site's is that within a sphere whose radius is about 0.4 of its atom's shortest bond. That holds only a third to three quarters of a 4d or 5d ion's spin.", "The values with spin–orbit coupling rest on a further run, with no atom moved and the spins started along c. All the others leave it out.", "Without a U, the gap in r²SCAN+rVV10 of a compound with moments on an open d shell can be several times too narrow."], "caution": "Some of these results are doubtful; see the notes after them.", "values": {"magnetic_order": "antiferromagnetic", "kind_of_order_is_decided_in_this_method": true, "net_moment_μB_per_formula_unit": 0.0, "site_moments_μB": {"Nb": [0.61, -0.61]}, "with_spin_orbit": {"sizes_of_spin_moments_μB": {"Nb": 0.61}}, "without_it_on_the_same_k_points": {"sizes_of_spin_moments_μB": {"Nb": 0.61}}, "list_of_orders": [{"order": "the ground state's order (spins opposed in none of the Nb–Nb pairs at 6.35 Å and half at 7.50 Å)", "energy_meV_per_magnetic_atom": -3.8}, {"order": "spins opposed in all of the Nb–Nb pairs at 6.35 Å and half at 7.50 Å", "energy_meV_per_magnetic_atom": -2.2}, {"order": "parallel spins", "energy_meV_per_magnetic_atom": 0}, {"order": "spins opposed in none of the Nb–Nb pairs at 6.35 Å and all at 7.50 Å", "energy_meV_per_magnetic_atom": 0.4}]}, "structure": {"cell": {"a": 12.59, "b": 8.137, "c": 6.349, "beta": 97.09}, "sites": [["Rb", "4i", 0.3464, 0, 0.7102], ["Nb", "2a", 0, 0, 0], ["I", "8j", 0.1048, 0.2486, 0.7888], ["Cl", "4i", 0.1431, 0, 0.2772]], "relaxed_in": "r²SCAN+rVV10", "starting_structure": "a calculated one from the Alexandria database"}, "ground_state": {"method": "r²SCAN+rVV10", "program": "dft", "energy_above_hull_meV_per_atom": 9}, "notes_on_the_results": {"notes": ["By their coarse meshes of k-points, the list's energies can be several meV off.", "Spins are parallel out to 6.35 Å, and opposed in half of the Nb–Nb pairs at 7.50 Å and in all at 8.14 Å. The spins form alternating (110) layers, 6.8 Å apart. With its spins parallel, the net moment is 1.00 μB per formula unit, which counts the spin outside the spheres too.", "This is the lowest state found from seven collinear starts. The list's distances and energies, per Nb, are from rougher runs with fewer k-points, on the structure relaxed from parallel spins. With the full k-points, and relaxed only where that promised a gain, this state lies 3.8 meV per Nb below parallel spins. Relaxing this order promised next to no gain, so its structure is the one to which the parallel start relaxed. The list leaves out further states, from +1.9 up."]}}